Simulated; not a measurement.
{"material": "amorphous SiO₂/largely crystalline HfO₂ with an oxide layer of 50% Be and 50% V, at 10.9×10¹⁴ cations/cm²", "family": "thinner and thicker dipole layers between amorphous silica and largely crystalline hafnia", "design": {"dopant": "V", "codopant": "Be", "share": 50, "cations": 12}, "added_cations_1e14_per_cm2": {"Be": 5.44, "V": 5.44}, "method": "Learned potentials made this structure. NEP89 quenched the two films, and PET-MAD relaxed them, and then, with every mass set to 25 u, melted the middle of the stack at 5000 K, held it at 3200 K for 4.5 ps, cooled it to 1400 K in 9 ps and then to 100 K, and relaxed it. r²SCAN at 500 eV (PAW, Γ point, dipole correction) then relaxed it for up to 12 steps, towards 0.12 eV/Å. Atoms tagged 0 stayed where the potentials put them, and those tagged 2 moved as one body. The undoped stacks' and crystalline oxides' values were calculated beforehand in the DFT code, with the same PAW files. A threshold shift is the vacuum step of a blank, which is the same stack with a layer of HfO₂, less this stack's. The blank's layer has as many cations as this one. What HSE06 adds to the blank is taken from a blank with eight. No cell was tested for whether bonds still join the silica to the hafnia.", "check_against_measurements": "At this dose the method failed its check. With La, Al and Y, mean shifts from the blank were 0.37 V off, where predicting no shift gives 0.29, though the three came out in the measured order. From the stack with no layer, which wasn't the check's zero, they were 0.20 V off. The measured values were interpolated or scaled from other doses, and the other elements and quantities are unchecked at this one. No measured shift was compared for Be. No measured shift was compared for V.", "limits": "There is no silicon channel, gate metal or fixed charge, and the layer was put at the interface by hand. The potentials have no explicit long-range electrostatics. PET-MAD's energies favour large dipoles more than r²SCAN's do, so it probably exaggerates differences between layers. The slab's free faces can set its gap. The melt's height is fixed by an assumed volume for each oxide, which the added thickness mostly repeats.", "note": "This is one small glass. Its step scatters from glass to glass by 0.6 to 1.2 V, depending on the layer, so only the mean of many is a prediction. A state's shares are as the DFT code divides it among the atoms, and another division would give other shares.", "zero_of_the_shifts": "The blank only adds HfO₂ to HfO₂, which should shift nothing, yet its vacuum step lies 0.41 ± 0.05 V from that of the stack with no layer, for an unknown cause. So the zero of these shifts is unsure by about that much, and those from the blank were mostly more negative than the measured ones. This layer's mean shift is negative from the blank and positive from the stack with no layer, so the calculation doesn't show which way it moves a threshold.", "threshold_shift_of_all_cells_V": {"mean": -0.042, "standard_error": 0.078, "cells": 124, "mean_from_the_stack_with_no_layer": 0.357}, "r2SCAN": {"vacuum_step_hafnia_less_silica_eV": -2.808, "slab_gap_eV": 0.681, "highest_filled_state_shares": {"Si": 0.03, "O": 0.94, "Hf": 0.0, "Be": 0.02, "V": 0.0}, "lowest_empty_state_shares": {"Si": 0.0, "O": 0.26, "Hf": 0.03, "Be": 0.0, "V": 0.71}, "threshold_shift_V": 0.581, "largest_force_left_eV_per_angstrom": 0.059, "dopants": {"Be": {"effective_coordination_number": 3.18, "oxygen_bond_angstrom": 1.575, "share_of_its_oxygens_on_Si": 0.38, "share_of_its_oxygens_on_Hf": 0.31}, "V": {"effective_coordination_number": 3.99, "oxygen_bond_angstrom": 1.744, "share_of_its_oxygens_on_Si": 0.2, "share_of_its_oxygens_on_Hf": 0.48}}, "Si_O_Si_bridges": 42, "oxygens_on_one_Si": 12, "O_O_bonds": 0}, "structure_from_the_learned_potentials": {"cell_angstrom": [10.5, 10.5, 30.0], "elements": "Si O O O O O O Si O Si O O Si O Si Si O O O O O O O Si O Si Si Si O Si O O Si O Si O O O Si Si O O O O O O Si Si O O O O O O Si Si O O O O O Si Si O O O O Si O Si O Si O Hf Hf O Hf Hf Hf O O Hf Hf O O Hf Hf O Hf O O O O O O O Hf O Hf Hf O O O Hf O O O O O O Hf O O Hf O O O Hf O O O Hf O O O Hf O Hf O O O O O O O Hf Hf O Hf Hf O O O O Be O O O V O O O V O O V V V O Be Be O Be Be O O O V O O O O O Be O O O", "tags": "000101010101000101100110101010011100000101101001111000110010110010111110122221212221221211212122211112212211221111111222222112211121212112212111111111111111111111111111111111111", "positions_angstrom": [[4.192, 7.309, 6.276], [10.113, 2.678, 6.952], [5.676, 0.878, 5.154], [4.125, 4.786, 11.884], [7.445, 2.252, 6.66], [4.752, 8.291, 10.344], [2.158, 2.069, 6.43], [3.434, 8.148, 11.347], [2.629, 6.923, 6.048], [1.657, 2.372, 12.491], [1.363, 6.406, 8.377], [2.414, 6.989, 10.714], [7.486, 5.762, 8.61], [6.693, 7.176, 8.497], [5.198, 10.013, 5.973], [8.399, 0.32, 9.818], [8.448, 8.192, 6.41], [7.765, 5.693, 10.22], [8.444, 7.896, 11.687], [10.499, 6.681, 6.009], [5.989, 3.708, 5.286], [3.968, 3.282, 9.748], [10.484, 7.775, 10.127], [3.377, 1.341, 7.226], [1.326, 0.85, 13.165], [1.363, 6.176, 6.749], [1.663, 0.842, 14.839], [5.959, 2.256, 6.036], [3.894, 7.414, 12.729], [1.162, 3.162, 7.112], [6.44, 9.789, 6.994], [9.152, 5.41, 12.375], [1.036, 6.562, 9.947], [9.514, 10.218, 10.819], [8.837, 1.728, 7.257], [5.156, 6.067, 5.917], [8.263, 9.516, 8.812], [6.666, 4.734, 7.656], [5.213, 7.354, 9.114], [9.97, 4.286, 11.54], [4.788, 8.552, 5.37], [6.245, 3.572, 10.81], [5.018, 5.76, 9.63], [4.737, 2.256, 7.136], [7.256, 1.04, 10.742], [1.644, 3.34, 8.668], [6.424, 5.077, 6.062], [7.407, 2.576, 11.313], [8.918, 2.886, 15.008], [8.272, 6.495, 14.735], [0.17, 4.805, 15.235], [8.926, 6.031, 7.927], [8.643, 1.626, 8.864], [3.774, 10.405, 6.642], [7.416, 2.784, 14.451], [7.98, 6.343, 11.722], [4.245, 7.67, 7.874], [7.83, 5.786, 5.562], [6.69, 6.22, 12.726], [1.404, 4.589, 6.426], [0.43, 5.143, 10.522], [9.839, 8.684, 11.327], [8.938, 6.659, 6.416], [8.978, 0.225, 6.644], [8.87, 3.235, 10.947], [2.813, 1.052, 8.724], [0.396, 3.395, 12.53], [2.626, 2.435, 9.584], [1.958, 2.006, 10.969], [4.846, 4.402, 10.542], [2.768, 9.56, 11.624], [8.029, 9.513, 7.202], [2.715, 5.78, 14.009], [9.531, 1.51, 24.419], [4.283, 9.344, 23.318], [0.784, 7.905, 24.843], [6.032, 1.508, 24.42], [4.208, 2.928, 19.246], [9.531, 6.76, 24.418], [5.294, 4.619, 18.748], [2.533, 8.227, 23.026], [7.781, 9.346, 23.322], [2.532, 6.756, 24.415], [4.348, 4.292, 21.154], [0.778, 5.464, 24.785], [0.782, 4.093, 23.317], [7.885, 3.387, 19.22], [7.777, 5.466, 24.792], [2.497, 0.54, 20.654], [10.234, 7.33, 19.932], [7.783, 2.659, 24.845], [0.937, 8.283, 17.643], [6.032, 2.979, 23.03], [9.459, 9.679, 19.082], [7.783, 7.908, 24.846], [4.281, 7.905, 24.844], [7.78, 4.096, 23.32], [4.191, 1.639, 20.85], [5.884, 0.432, 20.769], [6.108, 5.648, 20.63], [6.375, 2.124, 19.783], [2.532, 2.976, 23.025], [4.28, 2.656, 24.844], [2.094, 4.107, 14.967], [7.777, 0.217, 24.794], [9.52, 0.257, 22.834], [2.9, 8.282, 15.328], [4.488, 6.85, 20.644], [0.784, 2.655, 24.843], [2.527, 0.252, 22.833], [2.74, 5.517, 20.748], [2.774, 3.018, 13.413], [4.224, 9.639, 21.189], [4.791, 5.68, 16.977], [3.171, 0.392, 15.037], [8.041, 3.376, 17.276], [2.189, 7.334, 19.896], [0.782, 9.343, 23.317], [9.53, 8.231, 23.03], [6.027, 0.256, 22.834], [0.778, 0.214, 24.787], [4.282, 4.094, 23.317], [2.528, 5.502, 22.832], [7.663, 4.25, 21.219], [2.426, 1.871, 19.076], [6.032, 6.757, 24.419], [6.026, 5.505, 22.832], [4.102, 8.403, 19.415], [7.595, 5.569, 19.1], [0.204, 3.211, 17.504], [4.282, 0.214, 24.79], [7.778, 10.15, 21.04], [6.033, 8.23, 23.03], [0.782, 9.56, 21.01], [9.519, 5.506, 22.833], [0.781, 3.156, 19.547], [9.656, 0.417, 20.727], [9.531, 2.981, 23.03], [2.532, 1.507, 24.417], [9.108, 5.861, 20.752], [4.281, 5.463, 24.788], [7.53, 6.981, 21.135], [5.968, 9.436, 19.297], [2.547, 4.328, 19.188], [9.735, 6.12, 15.449], [5.176, 9.834, 16.167], [2.531, 9.669, 19.141], [6.613, 4.21, 14.566], [7.766, 9.354, 18.65], [1.275, 2.247, 15.418], [6.534, 1.665, 15.3], [7.43, 0.131, 17.49], [1.218, 8.485, 15.908], [0.363, 8.899, 12.524], [9.278, 1.962, 19.579], [5.959, 0.742, 16.641], [0.906, 8.411, 19.412], [6.71, 5.952, 14.53], [0.737, 10.08, 15.441], [3.796, 9.631, 15.47], [3.622, 7.08, 14.301], [5.04, 6.596, 14.991], [3.452, 5.844, 12.638], [1.492, 9.888, 12.345], [0.815, 1.666, 21.022], [0.97, 4.506, 21.208], [7.346, 2.354, 12.918], [9.566, 3.839, 16.456], [0.205, 7.416, 15.246], [4.966, 1.665, 17.638], [9.691, 4.431, 19.492], [9.242, 5.616, 16.909], [6.703, 5.862, 16.592], [7.87, 6.069, 17.588], [3.452, 4.366, 16.368], [7.854, 7.929, 17.914], [4.166, 7.327, 17.806]]}, "structure_after_r2SCAN": {"cell_angstrom": [10.5, 10.5, 30.0], "elements": "Si O O O O O O Si O Si O O Si O Si Si O O O O O O O Si O Si Si Si O Si O O Si O Si O O O Si Si O O O O O O Si Si O O O O O O Si Si O O O O O Si Si O O O O Si O Si O Si O Hf Hf O Hf Hf Hf O O Hf Hf O O Hf Hf O Hf O O O O O O O Hf O Hf Hf O O O Hf O O O O O O Hf O O Hf O O O Hf O O O Hf O O O Hf O Hf O O O O O O O Hf Hf O Hf Hf O O O O Be O O O V O O O V O O V V V O Be Be O Be Be O O O V O O O O O Be O O O", "tags": "000101010101000101100110101010011100000101101001111000110010110010111110122221212221221211212122211112212211221111111222222112211121212112212111111111111111111111111111111111111", "positions_angstrom": [[4.192, 7.309, 6.276], [10.113, 2.678, 6.952], [5.676, 0.878, 5.154], [4.139, 4.771, 11.891], [7.445, 2.252, 6.66], [4.764, 8.287, 10.353], [2.158, 2.069, 6.43], [3.45, 8.146, 11.351], [2.629, 6.923, 6.048], [1.678, 2.386, 12.49], [1.363, 6.406, 8.377], [2.428, 6.996, 10.72], [7.486, 5.762, 8.61], [6.693, 7.176, 8.497], [5.198, 10.013, 5.973], [8.412, 0.318, 9.811], [8.448, 8.192, 6.41], [7.77, 5.703, 10.23], [8.463, 7.908, 11.703], [10.499, 6.681, 6.009], [5.989, 3.708, 5.286], [3.979, 3.283, 9.744], [10.499, 7.775, 10.147], [3.377, 1.341, 7.226], [1.339, 0.865, 13.168], [1.363, 6.176, 6.749], [1.696, 0.856, 14.825], [5.959, 2.256, 6.036], [3.908, 7.405, 12.737], [1.162, 3.162, 7.112], [6.44, 9.789, 6.994], [9.164, 5.408, 12.379], [1.054, 6.57, 9.944], [9.544, 10.225, 10.804], [8.837, 1.728, 7.257], [5.156, 6.067, 5.917], [8.263, 9.516, 8.812], [6.666, 4.734, 7.656], [5.213, 7.354, 9.114], [9.992, 4.295, 11.534], [4.788, 8.552, 5.37], [6.264, 3.57, 10.811], [5.022, 5.759, 9.64], [4.737, 2.256, 7.136], [7.284, 1.037, 10.758], [1.644, 3.34, 8.668], [6.424, 5.077, 6.062], [7.434, 2.58, 11.3], [8.948, 2.857, 15.048], [8.326, 6.493, 14.76], [0.21, 4.802, 15.283], [8.926, 6.031, 7.927], [8.643, 1.626, 8.864], [3.774, 10.405, 6.642], [7.452, 2.803, 14.445], [8.008, 6.354, 11.715], [4.245, 7.67, 7.874], [7.83, 5.786, 5.562], [6.724, 6.241, 12.751], [1.404, 4.589, 6.426], [0.458, 5.151, 10.534], [9.856, 8.698, 11.329], [8.938, 6.659, 6.416], [8.978, 0.225, 6.644], [8.901, 3.24, 10.941], [2.813, 1.052, 8.724], [0.424, 3.416, 12.544], [2.636, 2.44, 9.574], [1.988, 2.022, 10.977], [4.859, 4.396, 10.539], [2.79, 9.558, 11.66], [8.029, 9.513, 7.202], [2.745, 5.774, 14.036], [9.54, 1.589, 24.448], [4.292, 9.422, 23.347], [0.794, 7.984, 24.872], [6.041, 1.587, 24.449], [4.236, 2.975, 19.251], [9.54, 6.838, 24.447], [5.302, 4.679, 18.791], [2.542, 8.306, 23.055], [7.79, 9.425, 23.35], [2.542, 6.835, 24.444], [4.359, 4.354, 21.194], [0.788, 5.543, 24.814], [0.791, 4.172, 23.346], [7.898, 3.434, 19.234], [7.786, 5.545, 24.821], [2.515, 0.602, 20.674], [10.258, 7.391, 19.946], [7.792, 2.738, 24.874], [0.972, 8.339, 17.682], [6.042, 3.058, 23.059], [9.473, 9.736, 19.102], [7.792, 7.987, 24.875], [4.29, 7.984, 24.873], [7.79, 4.175, 23.348], [4.208, 1.696, 20.87], [5.897, 0.488, 20.794], [6.118, 5.702, 20.647], [6.38, 2.174, 19.808], [2.541, 3.055, 23.054], [4.289, 2.734, 24.873], [2.151, 4.097, 14.987], [7.786, 0.296, 24.823], [9.529, 0.336, 22.863], [2.926, 8.292, 15.351], [4.503, 6.908, 20.671], [0.794, 2.734, 24.872], [2.537, 0.331, 22.862], [2.757, 5.566, 20.77], [2.799, 3.004, 13.436], [4.235, 9.704, 21.219], [4.822, 5.728, 16.971], [3.2, 0.389, 15.011], [8.068, 3.442, 17.303], [2.214, 7.381, 19.912], [0.792, 9.422, 23.346], [9.54, 8.31, 23.059], [6.036, 0.335, 22.863], [0.788, 0.293, 24.816], [4.291, 4.173, 23.346], [2.538, 5.581, 22.861], [7.669, 4.314, 21.247], [2.449, 1.925, 19.106], [6.041, 6.836, 24.448], [6.035, 5.584, 22.861], [4.126, 8.452, 19.439], [7.621, 5.62, 19.124], [0.217, 3.182, 17.544], [4.292, 0.293, 24.818], [7.786, 10.198, 21.089], [6.042, 8.309, 23.059], [0.798, 9.601, 21.04], [9.529, 5.585, 22.862], [0.793, 3.208, 19.581], [9.658, 0.46, 20.746], [9.541, 3.06, 23.059], [2.541, 1.586, 24.446], [9.118, 5.927, 20.763], [4.291, 5.542, 24.817], [7.54, 7.052, 21.136], [5.973, 9.503, 19.314], [2.554, 4.387, 19.22], [9.77, 6.121, 15.494], [5.201, 9.866, 16.177], [2.543, 9.717, 19.173], [6.684, 4.24, 14.577], [7.772, 9.418, 18.666], [1.301, 2.24, 15.454], [6.552, 1.704, 15.308], [7.445, 0.215, 17.519], [1.254, 8.507, 15.921], [0.365, 8.918, 12.54], [9.264, 2.007, 19.633], [5.982, 0.78, 16.644], [0.941, 8.468, 19.434], [6.761, 5.983, 14.531], [0.77, 10.076, 15.424], [3.837, 9.642, 15.456], [3.659, 7.073, 14.292], [5.067, 6.618, 15.003], [3.482, 5.834, 12.648], [1.504, 9.89, 12.348], [0.824, 1.707, 21.04], [0.988, 4.561, 21.244], [7.404, 2.381, 12.918], [9.619, 3.824, 16.459], [0.266, 7.407, 15.278], [4.995, 1.7, 17.656], [9.704, 4.473, 19.529], [9.288, 5.623, 16.94], [6.731, 5.876, 16.616], [7.905, 6.002, 17.589], [3.498, 4.363, 16.408], [7.848, 8.017, 17.91], [4.221, 7.373, 17.844]]}, "run_times": ["melt and quench of 2 cells with the learned potential PET-MAD, 64 runs (177 atoms): 2,160 to 5,797 s each on 4 vCPUs (AMD EPYC, Intel Xeon).", "r²SCAN relaxation, 128 runs (177 atoms): 133 to 955 s each on 16 vCPUs (AMD EPYC, Intel Xeon).", "HSE06 single point, 4 runs (177 atoms): 702 to 1,275 s each on 16 vCPUs (AMD EPYC, Intel Xeon)."]}